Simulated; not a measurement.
{"formula": "Rb2Zn(SeO4)2·6H2O", "space_group": "P2_1/c", "property": "elastic stiffness", "method": {"name": "r²SCAN, from the stresses under strains of about 1% with the atoms relaxed, at 0 K", "program": "dft", "known_error": "In our tests of r²SCAN on semiconductors and insulators without moments, the bulk modulus was typically 6% from the measured one (167 crystals), and the shear modulus 4%, mostly too high (57)."}, "notes": ["The constants are the independent ones, in Voigt's notation, with x along a and y in the plane of a and b.", "The first three moduli are a polycrystal's, as Hill's means of Reuss's and Voigt's bounds, and they give the sound speeds and the Debye temperature. The hydrostatic bulk modulus is a single crystal's, in the limit of zero pressure. The minimum conductivity is Cahill's estimate of what vibrations alone would carry in the same solid fully disordered, at high temperature, and isn't the crystal's.", "An elastically stable crystal can still have unstable vibrations.", "The remaining notes are on the crystal's structure and ground state.", "The gap in r²SCAN is typically 20 to 30% too narrow, by our tests."], "structure": {"cell": {"a": 6.368, "b": 12.566, "c": 9.297, "beta": 105.01}, "sites": [["Rb", "4e", 0.344, 0.1554, 0.6349], ["Zn", "2a", 0, 0, 0], ["H", "4e", -0.0026, 0.184, 0.8531], ["H", "4e", 0.0721, 0.5949, 0.7684], ["H", "4e", 0.0948, 0.1257, 0.2424], ["H", "4e", 0.3151, 0.0895, 0.2075], ["H", "4e", 0.334, 0.5561, 0.4029], ["H", "4e", 0.3231, 0.6385, 0.5266], ["Se", "4e", 0.2691, 0.6369, 0.0946], ["O", "4e", 0.0264, 0.1099, 0.8303], ["O", "4e", 0.0368, 0.6793, 0.1227], ["O", "4e", 0.1646, 0.112, 0.1619], ["O", "4e", 0.2268, 0.565, 0.9423], ["O", "4e", 0.2926, 0.5636, 0.4972], ["O", "4e", 0.4008, 0.5626, 0.2357], ["O", "4e", 0.4243, 0.7399, 0.0831]], "relaxed_in": "r²SCAN", "starting_structure": "a measured one from the Crystallography Open Database"}, "values": {"bulk_modulus_GPa": 26.2, "shear_modulus_GPa": 9.6, "young_modulus_GPa": 25.7, "poisson_ratio": 0.34, "elastically_stable": true, "elastic_constants_GPa": {"C11": 36.8, "C12": 19.2, "C13": 22.4, "C22": 43.9, "C23": 15.5, "C33": 42.7, "C44": 9.0, "C55": 14.4, "C66": 6.0, "C15": -5.7, "C25": 1.3, "C35": -2.2, "C46": 0.2}, "density_g_per_cm3": 2.91, "hydrostatic_bulk_modulus_GPa": 26.0, "bulk_modulus_bounds_GPa": [26.0, 26.4], "shear_modulus_bounds_GPa": [8.9, 10.3], "universal_anisotropy_index": 0.8, "bulk_over_shear_modulus": 2.73, "young_moduli_along_x_y_z_GPa": [20.0, 32.1, 28.6], "linear_compressibilities_along_x_y_z_per_TPa": [14.9, 12.0, 11.6], "longitudinal_sound_speed_km_per_s": 3.66, "transverse_sound_speed_km_per_s": 1.82, "mean_sound_speed_km_per_s": 2.04, "debye_temperature_K": 268, "minimum_lattice_thermal_conductivity_W_per_m_K": 0.79}, "ground_state": {"method": "r²SCAN", "program": "dft", "energy_above_hull_meV_per_atom": 0, "magnetic_order": "none"}, "run_times": {"this_property": ["r²SCAN relaxation in a fixed cell for the elastic constants, 9 runs (62 atoms, 36 k-points): from 39 s (5 steps) to 91 s (6 steps) on 16 vCPUs, summing to 9.4 min."]}}